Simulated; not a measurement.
{"formula": "SrV6O11", "space_group": "P2_1/m", "property": "refractive index and optical absorption", "method": {"name": "r²SCAN+U by independent particles, moved to HSE06's gap, without excitons, local fields, phonons or spin–orbit coupling", "program": "dft", "known_error": "We have no test on magnets, and in our tests on 54 other crystals with direct gaps over 1.2 eV, it missed the refractive index measured below the gap by 3% on average."}, "notes": ["HSE06 can hold up moments and open a false gap in a compound that is really a metal, as many with one d electron or a mixed valence are.", "The onsets share the error of HSE06's gap. In our tests on seven magnetic oxides of Ti or V, HSE06's gap was 0.9 to 2.2 eV wider than the measured one.", "Coordinates of k are in the reciprocal axes of the conventional cell.", "The remaining notes are on the crystal's structure and ground state.", "The crystal's structure is within 0.1 Å of space group P6_3/mmc.", "In our tests on oxides, the gap in r²SCAN with a U missed measured ones by 0.5 eV on average, and was about as often too wide as too narrow.", "r²SCAN+U can choose the wrong magnetic order, or give one to a crystal that really has none.", "With a U, an order of the d orbitals can distort a crystal far more than it really does."], "caution": "Some of these results are doubtful; see the notes after them.", "values": {"refractive_index_at_long_wavelengths": 2.68, "electronic_permittivity": 7.16, "refractive_index_at_589_nm": 2.99, "refractive_index_at_589_nm_by_polarisation": {"at 4° from a": 2.56, "along b": 2.7, "nearly perpendicular to the ab plane": 3.62}, "birefringence_at_long_wavelengths": 0.278, "birefringence_at_589_nm": 1.058, "abbe_number": null, "onset_of_direct_absorption_at_1_per_μm_eV": 1.43, "onset_above_band_gap_eV": 0.0, "onset_of_direct_absorption_at_10_per_μm_eV": 1.67, "direct_absorption_at_589_nm_per_μm": 15, "efficiency_of_an_ideal_solar_cell_0.5_μm_thick_by_direct_absorption_percent": 32.7}, "structure": {"cell": {"a": 5.759, "b": 13.02, "c": 5.851, "beta": 119.4}, "sites": [["Sr", "2e", 0.1686, 0.25, 0.834], ["V", "2a", 0, 0, 0], ["V", "2b", 0.5, 0, 0], ["V", "2c", 0, 0, 0.5], ["V", "2e", 0.8312, 0.25, 0.1634], ["V", "4f", 0.4956, 0.6444, 0.4942], ["O", "2e", 0.1934, 0.25, 0.3507], ["O", "2e", 0.6495, 0.25, 0.3518], ["O", "2e", 0.6551, 0.25, 0.8197], ["O", "4f", 0.1505, 0.5827, 0.3234], ["O", "4f", 0.1751, 0.5914, 0.8374], ["O", "4f", 0.3285, 0.0814, 0.6762], ["O", "4f", 0.3314, 0.0804, 0.1473]], "relaxed_in": "r²SCAN+U (U = 1 eV on V)", "starting_structure": "a calculated one from the Materials Project"}, "ground_state": {"method": "r²SCAN+U", "program": "dft", "energy_above_hull_meV_per_atom": 4, "magnetic_order": "ferrimagnetic"}, "notes_on_the_results": {"notes": ["Every transition is moved up by 1.13 eV, which makes the least direct gap 1.43 eV, as in HSE06. That is also its band gap.", "The transition across r²SCAN+U's least direct gap, at the zone-boundary point k = (0.5, 0, 0), is weak: its Kane energy 2|p|²/m is 0.06 eV, as a mean over polarisations. No transition at that point up to 3.0 eV higher has a mean Kane energy of 1 eV.", "Some polarisation reaches 1 per μm at 1.43 eV, and at 1.66 eV all of them do, a spread of 0.22 eV.", "Up to 8 eV, the mean ε₂, smoothed, has peaks of 5.6 at 2.4 eV and 4.7 at 5.5 eV.", "Light of 589 nm lies above the direct gap, so the index there is the real part of a complex one, which we haven't tested and which can change fast with the wavelength. The mean index doesn't rise from 656 nm to 486, where it is 2.85 and 2.20, so it has no Abbe number.", "Sunlight (AM1.5G) offers 31.6 mA/cm² above the band gap of 1.43 eV, of which a film 500 nm thick on a mirror, with no reflection at its front, absorbs 31.3. With only the radiative loss of a perfect absorber with that gap, a film's efficiency would be 32.7%. That is as uncertain as the absorption near the edge.", "The shift exceeds the gap that it corrects, so the strength of the absorption near the edge is uncertain. Where that absorption is strong, the index is uncertain too, even at long wavelengths. In a magnet one shift for all transitions is crude, and those within an ion's own shell, which colour many such crystals, are missing.", "The remaining notes are on the crystal's structure and ground state.", "The crystal's relaxation began in space group P6_3/mmc with 36 atoms in the primitive cell, and didn't keep that symmetry.", "Learned potentials relaxed some other structures of this formula and put them higher, and DFT didn't calculate them, so one may still be lower."]}, "run_times": {"this_property": ["HSE06 single point with band energies (36 atoms, 20 k-points, bands at 2 k-points, spin-polarised): 7.8 min on 16 vCPUs (AMD EPYC).", "r²SCAN+U single point with independent-particle optics, 2 runs (36 atoms, 120 k-points, spin-polarised): 4.3 min (1 k-point for the optics, 111 empty bands) and 76 min (161 empty bands) on 16 vCPUs.", "Together these used 23 vCPU-hours."]}}